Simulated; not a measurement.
{"formula": "Ni3VTe4", "space_group": "P-43m", "property": "Bader charges", "method": {"name": "r²SCAN, with Bader's analysis of the density", "program": "our DFT code", "known_error": "In our tests on over 100 crystals, our DFT code's and VASP's mean charges of an element differed by 0.01 e in the median, and by about 0.3 e at most, in perchlorates, where our DFT code's match a calculation with all the electrons."}, "notes": ["A Bader charge is not an oxidation state: in a salt it's usually smaller, and in an alloy it also counts how the atoms share the space.", "Our own script averages the atoms' charges, and gives any maximum of the density on a bond between two like atoms of a non-metal or metalloid to those atoms.", "Electrons between the atoms, as in an electride, count as an atom's unless the density has a maximum there.", "The values leave out spin–orbit coupling.", "The remaining notes are on the crystal's structure and ground state.", "r²SCAN can give a metal moments that are too large, or that the real one lacks, and can choose the wrong order."], "structure": {"cell": {"a": 5.711}, "sites": [["Ni", "3c", 0, 0.5, 0.5], ["V", "1b", 0.5, 0.5, 0.5], ["Te", "4e", 0.2415, 0.2415, 0.2415]], "relaxed_in": "r²SCAN", "starting_structure": "a calculated one, made by putting other elements into a structure from the Materials Project or the Crystallography Open Database and relaxing it with the learned potential PET-OMat"}, "values": {"mean_charges_e": {"Ni": 0.03, "V": 1.13, "Te": -0.3}, "mean_basin_volumes_Å3": {"Ni": 15.4, "V": 11.3, "Te": 32.2}}, "ground_state": {"method": "r²SCAN", "program": "our DFT code", "energy_above_hull_meV_per_atom": 57, "magnetic_order": "ferromagnetic"}, "run_times": {"this_property": ["Our DFT code, r²SCAN single point with Bader charges (8 atoms, 432 k-points, spin-polarised): 2.4 min on 4 vCPUs (Intel Xeon)."]}}